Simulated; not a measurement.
{"formula": "YAgBr4", "space_group": "C2/m", "property": "orbital make-up of the electronic states", "method": {"name": "r²SCAN+rVV10, with Löwdin's projections of the states", "program": "our DFT code", "known_error": "In our tests on 61 crystals, our DFT code and VASP agreed within 0.05 eV on a centre and 1 point on a share nine times in ten, but another choice of orbitals often changes a share by 10 to 60% of itself, and typically moves a centre by 0.1 eV, or by 0.3 for an early metal's d and 0.7 for a metal's p."}, "notes": ["Our DFT code projects the states on free atoms' orbitals, made orthogonal by Löwdin's method, and our own script averages over energy, so counts and shares are approximate.", "A shell's centre is the mean energy of the middle 80% of its filled states, over all its element's atoms, and its marks are the means around their 10% and 90% points. Its count includes its share of the bonds, so a formally empty shell has one too.", "Energies are from the valence-band top, and states are counted down to −12 eV, or −17 for Y 4d and Br 4p. A shell may have gaps between its marks, so its centre is a mean and needn't be a level. Weight in a distant band can pull a mark far out, and the centre too.", "The shares of the highest filled and the lowest empty state are means over any states that are degenerate with them. Those within 0.3 eV can differ, since a flatter band nearby can outweigh that state.", "The rest of the states lies in shells that aren't named, such as most elements' outer s, or in no orbital, as between the atoms. Most metals' empty p shells aren't projected on, so their neighbours' counts and shares take in part of that weight.", "The d shell of Y is wide enough to take in part of the neighbours' states, so its weight in the filled states can be too high.", "These states are calculated without spin–orbit coupling, which would split Br 4p.", "The remaining notes are on the crystal's structure and ground state.", "r²SCAN+rVV10 puts Cu's and Ag's filled d levels too high, so such a compound's gap is typically 1 to 2 eV too narrow, and can close."], "structure": {"cell": {"a": 14.251, "b": 4.104, "c": 7.029, "beta": 118.2}, "sites": [["Ag", "2a", 0, 0, 0], ["Y", "2d", 0, 0.5, 0.5], ["Br", "4i", 0.1328, 0, 0.4846], ["Br", "4i", 0.3795, 0, 0.0559]], "relaxed_in": "r²SCAN+rVV10", "starting_structure": "a calculated one from the Alexandria database"}, "values": {"filled_shells": {"Ag 4d": {"electrons_per_atom": 9.9, "centre_eV": -2.27, "lower_mark_eV": -3.5, "upper_mark_eV": -0.7}, "Y 4d": {"electrons_per_atom": 1.7, "centre_eV": null, "lower_mark_eV": null, "upper_mark_eV": -2.1}, "Br 4p": {"electrons_per_atom": 5.4, "centre_eV": -2.79, "lower_mark_eV": -4.0, "upper_mark_eV": -1.1}}, "shares_within_0.3_eV_of_the_valence_band_top_percent": {"Br 4p": 59, "Ag 4d": 37, "Y 4d": 2, "the rest": 1}, "shares_within_0.3_eV_of_the_conduction_band_bottom_percent": {"Y 4d": 85, "Br 4p": 8, "the rest": 7}, "shares_of_the_highest_filled_state_percent": {"Br 4p": 64, "Ag 4d": 35, "the rest": 1}, "shares_of_the_lowest_empty_state_percent": {"Y 4d": 86, "Br 4p": 5, "the rest": 9}}, "ground_state": {"method": "r²SCAN+rVV10", "program": "our DFT code", "energy_above_hull_meV_per_atom": 24, "magnetic_order": "none"}, "notes_on_the_results": {"notes": ["Part of Y 4d lies far down, among the s bands, which pull its lower mark down to −14.0 eV, and can pull its centre too, which comes out at −4.28 eV, so neither is given as a value."]}, "run_times": {"this_property": ["Our DFT code, r²SCAN+rVV10 single point with density of states (6 atoms, 196 k-points, 1,764-point k-mesh for the density of states): 22 s on 16 vCPUs (Intel Xeon)."]}}